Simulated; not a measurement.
{"formula": "NbOIBr", "space_group": "C2", "property": "spin–orbit splittings at the band edges", "method": {"name": "r²SCAN with spin–orbit coupling", "program": "dft", "known_error": "In our tests on 11 semiconductors with no atom heavier than tellurium, r²SCAN's split-off energies were typically 5% under the measured ones (in Carrier and Wei, arXiv:cond-mat/0403409), while its gaps are usually too narrow, and its spin splittings have had only one test against measurement (Sakano et al., arXiv:1205.3005)."}, "notes": ["The bands, and so the gap, were made self-consistent with spin–orbit coupling, with no atom moved.", "Coordinates of k are in the reciprocal axes of the conventional cell."], "caution": "Some of these results are doubtful; see the notes after them.", "structure": {"cell": {"a": 14.437, "b": 3.884, "c": 7.332, "beta": 104.71}, "sites": [["Nb", "4c", 0.0002, 0, 0.2054], ["O", "4c", 0.0003, 0.4706, 0.2113], ["I", "4c", 0.1366, 0.9619, 0.5687], ["Br", "4c", 0.1506, 0.9659, 0.0747]], "relaxed_in": "r²SCAN+rVV10", "starting_structure": "a calculated one, made by putting other elements into a structure from the Materials Project or the Crystallography Open Database and relaxing it with the learned potential PET-OMat"}, "values": {"r²SCAN_gap_without_the_coupling_eV": 0.97, "r²SCAN_gap_with_the_coupling_eV": 0.92, "valence_top_at": "near k = (1, 0, −0.04)", "conduction_bottom_at": "near k = (0.83, 0, −0.5)", "valence_spin_splitting_meV": 10, "valence_spin_splitting_coefficient_α_eV_Å": 0.15, "conduction_spin_splitting_meV": 8, "conduction_spin_splitting_coefficient_α_eV_Å": 0.1}, "ground_state": {"method": "r²SCAN+rVV10", "program": "dft", "energy_above_hull_meV_per_atom": 0, "magnetic_order": "none"}, "notes_on_the_results": {"notes": ["r²SCAN's gap with the coupling, 0.92 eV, is well under HSE06's with spin–orbit coupling, 1.54, which can make the spin splittings many times too large.", "Without the coupling, neither edge is a threefold level that lies clear of the other bands, so no split-off energy is given.", "Spins at the valence edge: the band's two branches lie 10 meV apart. The edge lies 0.037 Å⁻¹ from the zone-boundary point k = (1, 0, 0), where time reversal makes them meet, and 1.5 meV higher than the band there. Near that point they part by 2αk, with a linear coefficient α of 0.15 eV Å along [0 0 1] and next to nothing across it. The spins keep mostly to one axis, roughly along [1 0 3]. Their component along it makes up 100% of their squared length, with each direction of k weighted by its splitting squared. Rashba's pattern makes up 13% of the spins' squared length, with the same weights.", "Spins at the conduction edge: the band's two branches lie 7.6 meV apart. The edge lies 0.075 Å⁻¹ from the zone-boundary point k = (1, 0, −0.5), where time reversal makes them meet, and 3.0 meV lower than the band there. Near that point they part by 2αk, with a linear coefficient α of 0.10 eV Å roughly along [1 0 3] and next to nothing across it. The edge's offset is partly in a direction with less splitting, and parts the levels only as 0.040 Å⁻¹ would at the largest α. The spins keep mostly to one axis, along [3 0 −1]. Their component along it makes up 98% of their squared length, with each direction of k weighted by its splitting squared. Rashba's pattern makes up 61% of the spins' squared length, with the same weights.", "The remaining notes are on the crystal's structure and ground state.", "At its size, the gap in r²SCAN+rVV10 is typically 20 to 40% too narrow, by our tests, and can be under half the real one."]}, "run_times": {"this_property": ["r²SCAN single point, 2 runs (8 atoms): 11 s (60 k-points) and 24 s (200 k-points) on 4 vCPUs (Intel Xeon).", "r²SCAN single point with band energies, 2 runs (8 atoms, 60 k-points): 16 s (bands at 26 k-points) and 29 s (bands at 87 k-points) on 4 vCPUs (Intel Xeon).", "r²SCAN+SOC single point with band energies (8 atoms, 60 k-points, with a search for the band edges over many further k-points): 29 s on 16 vCPUs (Intel Xeon).", "Together these used 13 vCPU-minutes."]}}